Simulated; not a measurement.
{"formula": "Ca3Rh2Zn", "space_group": "R-3c", "property": "relaxed structure and formation energy", "method": {"name": "r²SCAN", "program": "dft", "known_error": "On alloys and other crystals with few anions or none in our tests, it missed measured formation enthalpies by 0.05 eV per atom and volumes by 1.5% on average. Its competing phases and elements may have used any of our builds. Put on one zero, their energies agreed within 0.13 meV per atom in nine of ten, but about one magnetic run in fifty ended in another state."}, "notes": ["A learned potential took the relaxation's first steps, and DFT finished it. No distortion of lower symmetry was looked for, except any that an order of spins or orbitals brings, so the crystal may be unstable against one.", "The hull is built from a list of measured and predicted phases of these elements, in the same method. Most of those were relaxed by a learned potential and then loosely by DFT, which in a few left the potential's cell as it was.", "In our tests the cohesive energies of 22 transition metals missed by 0.4 eV per atom on average, and a compound carries its elements' errors in proportion.", "The states at the Fermi level are averaged over about 0.1 eV.", "The formation energy is relative to fcc Ca, fcc Rh and hcp Zn.", "Our list of phases has no other structure of this formula, so none was compared."], "structure": {"cell": {"a": 8.227, "c": 14.832}, "sites": [["Ca", "18e", 0.3191, 0, 0.25], ["Rh", "12c", 0, 0, 0.1625], ["Zn", "6b", 0, 0, 0]], "relaxed_in": "r²SCAN", "before_relaxation": {"source": "a calculated one from the Alexandria database", "space_group": "R-3c", "cell": {"a": 8.226, "c": 15.131}, "sites": [["Ca", "18e", 0.3183, 0, 0.25], ["Rh", "12c", 0, 0, 0.1621], ["Zn", "6b", 0, 0, 0]]}}, "values": {"formation_energy_eV_per_atom": -0.357, "energy_above_hull_meV_per_atom": 79, "cohesive_energy_eV_per_atom": 3.46, "band_gap_eV": 0.0, "states_at_fermi_level_per_eV_per_atom": 0.39, "unenhanced_sommerfeld_coefficient_mJ_per_K2_per_mol_of_atoms": 0.92, "density_g_per_cm3": 4.49, "volume_Å3_per_atom": 24.15, "magnetic_order": "none", "dimensions_of_bonding": 3, "is_polar": false, "nearest_neighbours_Å": {"Rh–Zn": 2.41, "Ca–Rh": 2.93}, "neighbours": {"Ca": "4 Rh (2 at 2.93 and 2 at 3.04 Å), 2 Zn at 3.06 Å and 6 Ca (2 at 3.61 and 4 at 3.74 Å)", "Rh": "1 Zn at 2.41 Å, 1 Rh at 2.59 Å (Zn–Rh–Rh 180°) and 6 Ca (3 at 2.93 and 3 at 3.04 Å)", "Zn": "2 Rh at 2.41 Å (180° apart) and 6 Ca at 3.06 Å"}, "lowest_mixture_of_other_formulas": [{"formula": "Ca2Rh2Zn", "space_group": "Immm", "share_of_atoms": 0.417, "formation_energy_eV_per_atom": -0.49, "structure_is_from": "OQMD"}, {"formula": "Ca5Rh2", "space_group": "C2/c", "share_of_atoms": 0.292, "formation_energy_eV_per_atom": -0.333, "structure_is_from": "Alexandria"}, {"formula": "Ca3Rh2Zn2", "space_group": "Pbcm", "share_of_atoms": 0.292, "formation_energy_eV_per_atom": -0.463, "structure_is_from": "Alexandria"}], "energy_above_that_mixture_meV_per_atom": 79}, "notes_on_the_results": {"notes": ["No lower state came from starting with parallel spins."]}, "run_times": {"relaxation_and_ground_state": ["The learned potential PET-MAD, first guess at the structure, which DFT may not use (12 atoms): 14 s on 4 vCPUs (Intel Xeon).", "r²SCAN single point, 5 runs (12 atoms): from 11 s (5×5×5 k-mesh, light settings) to 21 s (7×7×7 k-mesh) on 4 vCPUs (AMD EPYC), summing to 76 s.", "r²SCAN relaxation, 2 runs (12 atoms): 10 s (175 k-points, 5 steps) and 12 s (7×7×7 k-mesh, 4 steps) on 16 vCPUs (AMD EPYC).", "r²SCAN single point with band energies (12 atoms, 175 k-points, bands at 95 k-points): 13 s on 16 vCPUs (AMD EPYC).", "Together these used 15 vCPU-minutes."]}}